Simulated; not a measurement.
{"formula": "C6H26N4O10S2", "space_group": "P-1", "property": "Bader charges", "method": {"name": "r²SCAN+rVV10, with Bader's analysis of the density", "program": "our DFT code", "known_error": "In our tests on over 100 crystals, our DFT code's and VASP's mean charges of an element differed by 0.01 e in the median, and by about 0.3 e at most, in perchlorates, where our DFT code's match a calculation with all the electrons."}, "notes": ["Sites are numbered by element in the order of the structure's list, and are given only where an element's atoms differ by 0.05 e or more.", "A Bader charge is not an oxidation state: in a salt it's usually smaller, and in an alloy it also counts how the atoms share the space.", "Our own script averages the atoms' charges, and gives any maximum of the density on a bond between two like atoms of a non-metal or metalloid to those atoms.", "The remaining notes are on the crystal's structure and ground state.", "In a crystal of molecules, the gap in r²SCAN+rVV10 was typically 35 to 45% narrower than by G₀W₀ in our tests."], "structure": {"cell": {"a": 7.253, "b": 7.184, "c": 8.232, "alpha": 88.49, "beta": 101.35, "gamma": 113.53}, "sites": [["C", "2i", 0.0067, 0.4558, 0.0848], ["C", "2i", 0.2237, 0.3287, 0.2889], ["C", "2i", 0.392, 0.2515, 0.31], ["H", "2i", 0.0258, 0.2661, 0.6023], ["H", "2i", 0.031, 0.5666, 0.1836], ["H", "2i", 0.0798, 0.2119, 0.3097], ["H", "2i", 0.1315, 0.6795, 0.9084], ["H", "2i", 0.1596, 0.283, 0.0293], ["H", "2i", 0.1768, 0.8336, 0.5317], ["H", "2i", 0.2691, 0.4591, 0.3752], ["H", "2i", 0.229, 0.9358, 0.2866], ["H", "2i", 0.2473, 0.0458, 0.1011], ["H", "2i", 0.3164, 0.5248, 0.1029], ["H", "2i", 0.4384, 0.2341, 0.4418], ["H", "2i", 0.454, 0.0241, 0.2205], ["H", "2i", 0.4748, 0.6415, 0.7341], ["O", "2i", 0.1214, 0.7629, 0.4216], ["O", "2i", 0.1344, 0.0946, 0.8909], ["O", "2i", 0.2821, 0.2974, 0.6714], ["O", "2i", 0.3005, 0.9689, 0.7208], ["O", "2i", 0.4965, 0.7473, 0.0809], ["N", "2i", 0.1844, 0.3971, 0.1176], ["N", "2i", 0.3234, 0.05, 0.2217], ["S", "2i", 0.3059, 0.156, 0.7984]], "relaxed_in": "r²SCAN+rVV10", "starting_structure": "a measured one from the Crystallography Open Database"}, "values": {"mean_charges_e": {"C": 0.29, "H": 0.34, "O": -1.4, "N": -1.17, "S": 4.05}, "charges_of_unlike_sites_e": {"H1": 0.63, "H2": 0.09, "H3": 0.09, "H4": 0.1, "H5": 0.51, "H6": 0.63, "H7": 0.09, "H8": 0.52, "H9": 0.49, "H10": 0.53, "H11": 0.09, "H12": 0.52, "H13": 0.1, "O1": -1.27, "O2": -1.42, "O3": -1.43, "O4": -1.43, "O5": -1.43}, "mean_basin_volumes_Å3": {"C": 8.0, "H": 3.9, "O": 17.6, "N": 11.8, "S": 3.6}}, "ground_state": {"method": "r²SCAN+rVV10", "program": "our DFT code", "energy_above_hull_meV_per_atom": 86, "magnetic_order": "none"}, "run_times": {"this_property": ["Our DFT code, r²SCAN+rVV10 single point with Bader charges (48 atoms, 120 k-points): 24 s on 16 vCPUs (AMD EPYC)."]}}